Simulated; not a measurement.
{"formula": "Zr3Fe2Si4", "space_group": "C2/m", "property": "orbital make-up of the electronic states", "method": {"name": "r²SCAN, with Löwdin's projections of the states", "program": "our DFT code", "known_error": "In our tests on 61 crystals, our DFT code and VASP agreed within 0.05 eV on a centre and 1 point on a share nine times in ten, but another choice of orbitals often changes a share by 10 to 60% of itself, and typically moves a centre by 0.1 eV, or by 0.3 for an early metal's d and 0.7 for a metal's p."}, "notes": ["Our DFT code projects the states on free atoms' orbitals, made orthogonal by Löwdin's method, and our own script averages over energy, so counts and shares are approximate.", "A shell's centre is the mean energy of the middle 80% of its filled states, over all its element's atoms, and its marks are the means around their 10% and 90% points. Its count includes its share of the bonds, so a formally empty shell has one too.", "Energies are from the Fermi level, and states are counted down to −12 eV, or −17 for Zr 4d and Si 3p. A shell may have gaps between its marks, so its centre is a mean and needn't be a level. Weight in a distant band can pull a mark far out, and the centre too.", "Densities of states are of both spins, and are converged to about 5%, except beside narrow peaks and in dips. Those at the Fermi level are averaged over about 0.1 eV, so beside a steep edge they take in its tail.", "The rest of the states lies in shells that aren't named, such as most elements' outer s, or in no orbital, as between the atoms. Most metals' empty p shells aren't projected on, so their neighbours' counts and shares take in part of that weight.", "The remaining notes are on the crystal's structure and ground state.", "r²SCAN puts the magnetic metals Cr, Fe and Co too low in energy beside many of their compounds, so one that has been made can seem unstable, most of all where that element is among its competing phases.", "r²SCAN can give a metal moments that are too large, or that the real one lacks, and can choose the wrong order."], "caution": "The crystal's structure or ground state is in some doubt; see the notes after the results.", "structure": {"cell": {"a": 9.853, "b": 3.949, "c": 7.617, "beta": 108.64}, "sites": [["Zr", "2a", 0, 0, 0], ["Zr", "4i", 0.3712, 0, 0.3068], ["Fe", "4i", 0.3167, 0, 0.6438], ["Si", "4i", 0.0913, 0, 0.4076], ["Si", "4i", 0.2838, 0, 0.9265]], "relaxed_in": "r²SCAN", "starting_structure": "a calculated one from the Alexandria database"}, "values": {"filled_shells": {"Zr 4d": {"electrons_per_atom": 3.2, "centre_eV": -2.63, "lower_mark_eV": -6.9, "upper_mark_eV": -0.6}, "Fe 3d": {"electrons_per_atom": 7.0, "centre_eV": -2.2, "lower_mark_eV": -4.1, "upper_mark_eV": -0.7}, "Si 3p": {"electrons_per_atom": 3.0, "centre_eV": -3.78, "lower_mark_eV": -6.9, "upper_mark_eV": -1.6}}, "states_at_the_fermi_level_per_eV_per_atom": 0.43, "mean_states_per_eV_per_atom_in_ranges_from_the_fermi_level": {"−1.5 to 0 eV": 0.66, "−0.3 to 0 eV": 0.43, "0 to 0.3 eV": 0.45, "0 to 1.5 eV": 0.51}, "shares_at_the_fermi_level_percent": {"Zr 4d": 43, "Fe 3d": 38, "Si 3p": 12, "the rest": 8}, "states_at_the_fermi_level_per_eV_per_atom_of_its_element": {"Zr 4d": 0.55, "Fe 3d": 0.73, "Si 3p": 0.11}}, "ground_state": {"method": "r²SCAN", "program": "our DFT code", "energy_above_hull_meV_per_atom": 44, "magnetic_order": "antiferromagnetic"}, "notes_on_the_results": {"notes": ["Within 1.5 eV of the Fermi level the density of states, per eV and atom and averaged over about 0.1 eV, is highest (1.01) at the lower end of that range. Within 1.5 eV of the Fermi level it is lowest (0.42) at −0.10 eV.", "The remaining notes are on the crystal's structure and ground state.", "In its magnetic order, a distortion strains the crystal by up to 0.2% and shifts atoms by up to 0.02 Å, which is averaged out in the structure that is given."]}, "run_times": {"this_property": ["Our DFT code, r²SCAN single point with density of states (18 atoms, 175 k-points, 1,134-point k-mesh for the density of states, spin-polarised): 11 min on 16 vCPUs (AMD EPYC)."]}}